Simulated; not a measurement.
{"formula": "Ba2FeSbS5", "space_group": "Pnma", "property": "magnetic ordering temperature, exchange couplings and magnons", "method": {"name": "r²SCAN+rVV10 fit to collinear orders' energies, with a classical Monte Carlo", "program": "The DFT code and UppASD 6.0.2", "known_error": "On insulators in our tests, it came within a quarter of the measured ordering temperature for 8 of 17, and was mostly too high."}, "notes": ["The couplings are from the energies of collinear orders, with the relaxed crystal held. 14 runs were made, in cells of up to 72 atoms. The k-meshes have 8 to 18 points.", "The Curie–Weiss temperature is much rougher than an ordering temperature, and can have the wrong sign where couplings compete.", "With the same couplings, quantum spins S would have mean-field and Curie–Weiss temperatures (S + 1)/S times as large as these classical ones.", "For Cr, Mn, Fe and Ni, r²SCAN's couplings are about 1.2 to 2.2 times too strong (judging by Alaei et al., arXiv:2504.15764). Classical spins order too low, which partly hides that in the temperature.", "The values leave out spin–orbit coupling.", "The remaining notes are on the crystal's structure and ground state.", "Without a U, the gap in r²SCAN+rVV10 of a compound with moments on an open d shell can be several times too narrow.", "r²SCAN+rVV10 can choose the wrong magnetic order, or give one to a crystal that really has none."], "caution": "Some of these results are doubtful; see the notes after them.", "structure": {"cell": {"a": 12.098, "b": 8.846, "c": 8.905}, "sites": [["Ba", "8d", 0.1768, 0.0076, 0.1202], ["Fe", "4c", 0.4051, 0.25, 0.3282], ["Sb", "4c", 0.4781, 0.25, 0.9793], ["S", "4c", 0.0063, 0.25, 0.9665], ["S", "4c", 0.2256, 0.25, 0.3843], ["S", "4c", 0.2892, 0.25, 0.8815], ["S", "8d", 0.0544, 0.5489, 0.678]], "relaxed_in": "r²SCAN+rVV10", "starting_structure": "a measured one from the Crystallography Open Database"}, "values": {"neel_temperature_K": null}, "measured": ["The measured magnetic order is antiferromagnetic, doubling the two longer axes, at 2 K, by neutron diffraction, on a powder (Sheath et al., Inorganic Chemistry, 2024).", "The measured Néel temperature is 12.1 K, by neutron diffraction, on a powder (Sheath et al., Inorganic Chemistry, 2024).", "The measured Weiss temperature is −67 K, fitted between 250 and 300 K, from the magnetic susceptibility, on a powder (Sheath et al., Inorganic Chemistry, 2024).", "A real order can be non-collinear, or repeat over a longer distance than any of the few arrangements that are calculated.", "A measured Weiss temperature is the intercept of a fit, and depends on the range that is fitted and on the crystal field as well as on the exchange."], "ground_state": {"method": "r²SCAN+rVV10", "program": "dft", "energy_above_hull_meV_per_atom": 0, "magnetic_order": "antiferromagnetic"}, "notes_on_the_results": {"notes": ["The fit is too poor for any of the figures below to be given as a value. Such a misfit comes from couplings of more than two spins, from orbitals that are filled differently in different orders, or from longer couplings than could be fitted.", "They are fitted to E = −Σ J e·e over pairs of unit vectors, so a positive J favours parallel spins. There are 6 couplings, out to 8.9 Å, which take in those of longer bonds. Of the couplings, 3 are too small to tell from none, and taken as none. The fit misses the energies by 2.9 meV per spin, where those energies span 19 meV per spin. The spins are Fe 5.0 μB, by the orders' net moments.", "The chief couplings in meV, each with the first atom's number of such neighbours and how their spins lie: Fe–Fe −2.57 (2 at 5.85 Å, half opposed), −1.89 (4 at 7.31 Å, half opposed), −3.68 (2 at 8.85 Å, opposed).", "All of one atom's couplings add up to: Fe +7.37 meV. In such a sum each counts as positive where it favours this order. In the model, parallel spins lie 14 meV per spin above this order, with the structure held.", "Cooled in UppASD, the model ends in a spiral or canted state, 1.4 meV per spin below this order. That gain is 27.0% of the cooled state's energy. In that state the Fe–Fe pairs at 5.85 Å that are parallel in this order have a mean cosine of −0.44, and the Fe–Fe pairs at 7.31 Å that are parallel in this order have a mean cosine of −0.47. The gain is under twice what the fit misses its own energies by, so it doesn't show which state is really lower.", "In a classical Monte Carlo (UppASD) the cooled state orders at 18 K, against 39 K in mean field. That state isn't the collinear order that was calculated. The order's stiffness depends on distant couplings, which stand in for all longer ones, so the Monte Carlo's figure is rough. The Curie–Weiss temperature is −78 K."]}, "run_times": {"this_property": ["r²SCAN+rVV10 single point, 14 runs (spin-polarised): from 48 s (36 atoms, 18 k-points) to 3.3 min (72 atoms, 9 k-points) on 16 vCPUs, summing to 32 min.", "UppASD, classical Heisenberg Monte Carlo temperature scan with the model's ground state (8 spins and 32 couplings per cell, supercells of some thousands of spins): 80 s on 16 vCPUs (AMD EPYC).", "Together these used 8.8 vCPU-hours."]}}